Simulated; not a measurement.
{"formula": "ZnGeN2", "space_group": "Pna2_1", "property": "point defect", "of": {"defect": "Li on Zn's site"}, "method": {"name": "r²SCAN supercell at one k-point, searched from several starting structures in PBEsol, corrected for its size, and set against HSE06's band edges", "program": "VASP 6.6.1, with our DFT code for the band edges and the permittivity, and pydefect 0.10.1 for the correction", "known_error": "Twenty-four acceptors' levels were 0.26 eV from measured ones on average, and mostly too deep, and localised holes were up to 0.8 eV too deep; formation energies were 0.5 eV off for Schottky and Frenkel pairs, nearly all in halides, and a like calculation of neutral oxygen vacancies was 0.8 eV off."}, "notes": ["Charges from +1 to −1 were calculated, in a supercell of 64 atoms whose images lie 9.9 Å apart. There, at one k-point, VASP relaxed eight defect structures with PBEsol, and then, with r²SCAN, the best at each charge that the defect held. A relaxation stops, often at its first step in the second functional, once it is predicted to gain under 4 meV more in the first or 8 meV in the second, and that gain is counted. One that runs out of steps may have up to 50 meV left. The size correction (after Kumagai and Oba) uses a static permittivity of 9.6 to 10.5 by axis.", "The remaining notes are on the crystal's structure and ground state.", "The gap in r²SCAN is typically 20 to 30% too narrow, by our tests."], "caution": "Some of these results are doubtful; see the notes after them.", "structure": {"cell": {"a": 5.447, "b": 6.425, "c": 5.187}, "sites": [["Zn", "4a", 0.0837, 0.1245, 0], ["Ge", "4a", 0.0766, 0.6254, 0.0009], ["N", "4a", 0.0661, 0.61, 0.3596], ["N", "4a", 0.0979, 0.1403, 0.393]], "relaxed_in": "r²SCAN", "starting_structure": "a measured one from the Crystallography Open Database"}, "values": {"host_band_gap_eV": 3.25, "stable_charges": [0, -1], "further_charges_may_be_stable": true, "transition_levels": [{"charges": "0/-1", "above_valence_band_eV": 0.43, "below_conduction_band_eV": 2.82}], "formation_energy_with_fermi_level_at_valence_band_top_eV": {"0": 2.23, "-1": 2.66}, "formation_energy_with_fermi_level_in_mid_gap_eV": 1.03, "growth_for_these_energies": {"chemical_potentials_from_elements_at_0_K_eV": {"Li": -0.93, "Zn": 0.0}, "in_equilibrium_with": ["elemental Ge", "elemental Zn", "solid LiZn₁₃ from the Materials Project"]}, "unpaired_electrons": {"0": 1, "-1": 0}}, "ground_state": {"method": "r²SCAN", "program": "our DFT code", "energy_above_hull_meV_per_atom": 0, "magnetic_order": "none"}, "notes_on_the_results": {"notes": ["Aligned by the mean electrostatic potential, HSE06's valence-band top lies 0.63 eV below r²SCAN's, and its conduction-band bottom 0.28 eV above r²SCAN's, whose gap is 2.34 eV with the supercell's settings. Unless it is said below, a deep level stays put while those edges move, so its depth changes by that edge's shift.", "At the level (0/−1) the hole is localised on a single N (one with 2 Ge, 1 Li and 1 Zn neighbours), though it is at the point of spreading. Its energy is taken from the orbital that it empties, in the distorted cell with that orbital filled, since r²SCAN would spread it out, and moves with the valence-band top from r²SCAN to HSE06. In our tests holes that spread this far over their neighbours came out 0.2 to 0.3 eV too deep in a cell of the usual size. It isn't known whether the defect can turn positive, since no starting structure put a second hole into the first one's distortion.", "At a charge of −1, it has 4 N at 2.02 to 2.06 Å, where Zn had 4 N at 2.04 Å. At a charge of 0 the defect has the localised hole. 53% of its orbital is on one N, with 6% on one Zn nearby. The N's 2 bonds to Ge, of 1.84 Å, lengthen by 0.06 Å, its bond to Zn, of 1.98 Å, lengthens by 0.02 Å, and its bond to Li, of 2.05 Å, lengthens by 0.33 Å.", "By these energies the crystal can't form from N₂ at 1000 K and 1 bar (−1.03 eV for N), so the growth that needs the least of that gas is taken, whether or not it is the best.", "The following capture's numbers are only for information, and aren't settled, since the carrier is loosely trapped, and in GaN such a one's emission came out 0.8 eV too low. At a charge of 0 the defect can capture an electron from the conduction-band bottom, which frees 2.82 eV. The atoms then move, by 1.5 amu^½ Å in mass-weighted distance, and give 0.66 eV to phonons, so the emission peaks at 2.15 eV. Of that relaxation, 0.17 eV is the correction for the cell's size, mostly for the ions' polarisation beyond it. The motion and its forces are only those within the cell. By the forces that set off that motion, the phonons' mean energy is 59 meV, and so the Huang–Rhys factor is 11. That makes the band 0.47 eV wide at half its height in the cold, and 0.52 eV at 300 K. The two states' parabolas cross 1.7 eV up, which is the classical barrier to capture without light. Any error in HSE06's gap passes into these energies.", "With the Fermi level at the valence-band top, the formation energy is 4.61 eV at a charge of +1. By these runs that charge is never stable, and in a larger cell the defect may not keep it.", "With the Fermi level less than 0.59 eV below the conduction-band bottom its energy is below zero, so it would form until it had pushed the Fermi level back.", "Only the nearest neighbours are listed, so longer bonds may be left out. HSE06 often makes so wide a gap too narrow, by a few tenths of an eV or, in the widest, by over 2 eV, so levels may lie further from one edge or both than is given, and one just inside the true gap may be missed. The edges' error also passes into the formation energies of charged states, and of those with a shallow or localised carrier."]}, "run_times": {"this_property": ["Our DFT code, r²SCAN single point (16 atoms, 54 k-points): 8 s on 4 vCPUs (AMD EPYC).", "Our DFT code, HSE06 single point (16 atoms, 54 k-points): 57 s on 16 vCPUs (Intel Xeon).", "Our DFT code, r²SCAN single point with band energies (16 atoms, 108 k-points, bands at 4 k-points): 30 s on 4 vCPUs (Intel Xeon).", "Our DFT code, r²SCAN DFPT Γ-point phonons, permittivity and Born charges with their ground state (16 atoms, 96 k-points, 800-point k-mesh for the field's response in a reduced basis): 14 min on 16 vCPUs (AMD EPYC).", "pydefect, finite-size charge corrections, 11 runs: 2 to 3 s each on 4 vCPUs (AMD EPYC), summing to 25 s.", "Its runs, timed or not, include those on the perfect crystal, and any on an element, but not those behind its hull of competing phases."]}}